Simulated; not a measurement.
{"material": "amorphous SiO₂/largely crystalline HfO₂ with an oxide layer of 50% Lu and 50% Tl", "family": "dipole layers between amorphous silica and largely crystalline hafnia", "design": {"dopant": "Tl", "codopant": "Lu", "share": 50}, "added_cations_1e14_per_cm2": {"Lu": 3.63, "Tl": 3.63}, "method": "Learned potentials made this structure. NEP89 quenched the two films, and PET-MAD relaxed them, and then, with every mass set to 25 u, melted the middle of the stack at 5000 K, held it at 3200 K for 4.5 ps, cooled it to 1400 K in 9 ps and then to 100 K, and relaxed it. r²SCAN at 500 eV (PAW, Γ point, dipole correction) then relaxed it for up to 12 steps, towards 0.12 eV/Å. Atoms tagged 0 stayed where the potentials put them, and those tagged 2 moved as one body. The undoped stacks' and crystalline oxides' values were calculated beforehand in the DFT code, with the same PAW files. A threshold shift is the vacuum step of a blank, which is the same stack with a layer of HfO₂, less this stack's.", "check_against_measurements": "This method missed its check: for six elements, differences between mean shifts were 0.32 V off, where 0.25 was allowed and predicting no change gives 0.44. That supports a large change's direction, and not its size. The other quantities are unchecked. No measured shift was compared for Lu. No measured shift was compared for Tl.", "limits": "There is no silicon channel, gate metal or fixed charge, and the layer was put at the interface by hand. The potentials have no explicit long-range electrostatics. PET-MAD's energies favour large dipoles more than r²SCAN's do, so it probably exaggerates differences between layers. The slab's free faces can set its gap. The melt's height is fixed by an assumed volume for each oxide, which the added thickness mostly repeats.", "note": "This is one small glass. Its step scatters from glass to glass by 0.6 to 1.2 V, depending on the layer, so only the mean of many is a prediction. A state's shares are as the DFT code divides it among the atoms, and another division would give other shares.", "zero_of_the_shifts": "The blank only adds HfO₂ to HfO₂, which should shift nothing, yet its vacuum step lies 0.26 ± 0.05 V from that of the stack with no layer, for an unknown cause. So the zero of these shifts is unsure by about that much, and those from the blank were mostly more negative than the measured ones.", "threshold_shift_of_all_cells_V": {"mean": -0.734, "standard_error": 0.084, "cells": 125, "mean_from_the_stack_with_no_layer": -0.454}, "r2SCAN": {"vacuum_step_hafnia_less_silica_eV": -1.22, "slab_gap_eV": 3.489, "highest_filled_state_shares": {"O": 0.66, "Si": 0.01, "Hf": 0.01, "Tl": 0.28, "Lu": 0.04}, "lowest_empty_state_shares": {"O": 0.38, "Si": 0.0, "Hf": 0.16, "Tl": 0.44, "Lu": 0.02}, "threshold_shift_V": -0.372, "largest_force_left_eV_per_angstrom": 0.078, "dopants": {"Lu": {"effective_coordination_number": 5.35, "oxygen_bond_angstrom": 2.229, "share_of_its_oxygens_on_Si": 0.35, "share_of_its_oxygens_on_Hf": 0.65}, "Tl": {"effective_coordination_number": 3.28, "oxygen_bond_angstrom": 2.644, "share_of_its_oxygens_on_Si": 0.53, "share_of_its_oxygens_on_Hf": 0.47}}, "Si_O_Si_bridges": 43, "oxygens_on_one_Si": 10, "O_O_bonds": 0}, "structure_from_the_learned_potentials": {"cell_angstrom": [10.5, 10.5, 29.0], "elements": "O O O Si O O Si O O Si Si Si O O Si Si O Si O Si O Si Si Si O O Si O Si O O O Si Si O O Si O O Si O O Si O O O O O O O O O O Si O Si Si O O Si O O O O O O O O Si O O O O O O O Hf Hf Hf Hf Hf Hf O Hf O Hf O O O O Hf O Hf O O O Hf O O Hf O O O O O O Hf Hf O O O O Hf Hf O O O O O O O O O O Hf O O O O O Hf Hf Hf Hf O Hf O Hf O O O O O Hf Tl Lu O O Tl Tl O Lu O O Lu Lu Tl O O O", "tags": "1001000010000011101111011111001000101000010000101111001100011000011101012112222121111112122211222211221111112121212121112122212122112222121212211111111111111111", "positions_angstrom": [[4.179, 9.858, 12.079], [1.394, 6.51, 7.511], [8.62, 4.161, 5.253], [1.003, 8.892, 13.509], [8.257, 10.079, 8.793], [5.277, 7.773, 5.725], [3.845, 8.242, 6.293], [9.301, 0.424, 6.692], [4.986, 8.314, 10.209], [4.896, 7.31, 9.004], [1.675, 0.043, 8.879], [8.517, 4.153, 8.381], [9.757, 8.275, 7.425], [2.667, 0.768, 7.842], [8.094, 10.104, 10.393], [7.285, 2.309, 11.058], [8.157, 3.562, 11.66], [6.628, 7.547, 6.579], [4.166, 6.004, 9.76], [4.45, 2.523, 11.562], [4.134, 2.068, 10.029], [5.466, 9.042, 11.542], [4.367, 3.67, 6.296], [1.218, 5.99, 17.443], [10.314, 9.314, 14.477], [0.566, 7.953, 12.239], [9.939, 7.546, 11.153], [3.511, 0.07, 15.872], [2.022, 5.938, 6.128], [6.277, 7.185, 8.146], [6.571, 10.039, 10.893], [3.202, 4.806, 6.162], [3.911, 0.792, 6.831], [8.727, 9.536, 7.343], [6.586, 2.583, 9.59], [3.847, 7.892, 7.897], [2.829, 0.214, 11.9], [3.892, 2.138, 5.873], [4.679, 3.568, 7.885], [0.535, 7.675, 8.231], [0.061, 2.708, 6.422], [9.203, 6.204, 11.723], [7.195, 4.681, 5.924], [7.486, 8.92, 6.511], [1.434, 8.998, 8.475], [0.747, 5.16, 5.411], [6.839, 5.151, 14.88], [3.81, 9.864, 6.05], [0.043, 7.185, 9.7], [8.407, 1.111, 10.984], [6.192, 8.234, 12.708], [3.257, 1.743, 12.352], [7.202, 4.192, 7.462], [10.064, 4.243, 6.073], [8.972, 8.885, 11.029], [3.611, 5.516, 11.248], [5.148, 2.332, 8.814], [7.341, 6.294, 5.862], [0.371, 0.977, 8.678], [8.006, 5.173, 11.271], [2.176, 0.106, 10.419], [2.702, 7.331, 5.539], [9.688, 4.899, 7.524], [8.979, 2.593, 8.498], [5.714, 4.137, 5.446], [2.071, 5.268, 11.696], [4.38, 4.11, 11.616], [8.192, 5.056, 9.663], [9.943, 1.676, 7.546], [8.172, 7.491, 15.418], [5.21, 1.019, 7.827], [5.16, 7.727, 15.115], [10.036, 0.965, 23.747], [10.024, 0.418, 17.001], [10.024, 9.628, 20.009], [1.286, 3.358, 21.731], [3.039, 4.775, 22.212], [1.286, 2.113, 23.318], [8.292, 7.357, 23.322], [5.683, 6.41, 13.575], [6.538, 4.776, 22.211], [8.374, 3.662, 19.302], [0.279, 4.996, 14.359], [7.946, 8.583, 19.725], [5.732, 6.229, 17.332], [5.152, 0.635, 16.751], [10.432, 6.645, 16.684], [8.298, 8.607, 21.739], [4.916, 8.988, 17.577], [1.288, 5.886, 21.931], [10.039, 10.021, 22.225], [1.29, 8.607, 21.738], [1.273, 3.69, 19.476], [4.709, 0.905, 18.732], [10.042, 8.654, 23.701], [3.038, 8.656, 23.695], [8.288, 2.11, 23.317], [3.036, 3.408, 23.687], [1.709, 10.256, 12.961], [6.604, 8.041, 16.513], [10.037, 3.406, 23.692], [4.787, 0.637, 21.928], [1.077, 6.502, 18.995], [6.387, 4.694, 20.074], [8.25, 8.496, 17.823], [6.276, 7.482, 19.628], [4.769, 9.235, 19.549], [4.944, 5.882, 19.173], [4.79, 5.89, 21.924], [4.74, 4.027, 18.112], [6.535, 3.407, 23.683], [1.881, 1.888, 18.867], [3.036, 10.024, 22.221], [5.401, 4.47, 16.116], [3.043, 6.213, 23.74], [2.948, 9.852, 20.149], [8.29, 0.634, 21.932], [10.012, 4.641, 20.128], [1.171, 4.372, 17.588], [9.835, 2.26, 19.21], [3.037, 0.967, 23.743], [1.297, 9.157, 17.935], [1.285, 0.635, 21.934], [4.785, 3.363, 21.728], [6.537, 10.024, 22.22], [6.644, 9.984, 20.092], [6.539, 6.213, 23.739], [6.916, 2.278, 19.271], [8.293, 3.358, 21.73], [8.29, 5.886, 21.928], [0.35, 0.604, 18.741], [5.092, 2.733, 19.587], [4.786, 2.113, 23.312], [4.791, 7.36, 23.318], [10.038, 6.211, 23.744], [10.039, 4.773, 22.216], [3.123, 4.542, 20.067], [1.289, 7.358, 23.323], [5.536, 2.46, 16.033], [6.54, 8.655, 23.692], [3.593, 7.46, 19.445], [4.789, 8.612, 21.736], [6.535, 0.967, 23.741], [1.686, 8.23, 19.656], [7.808, 10.019, 13.756], [2.179, 5.848, 13.888], [8.37, 4.293, 17.418], [5.966, 2.067, 12.015], [0.408, 3.362, 12.446], [8.508, 2.062, 15.968], [4.03, 6.564, 12.438], [9.926, 8.743, 16.477], [6.675, 5.684, 11.95], [2.548, 6.504, 16.688], [3.34, 8.399, 16.078], [9.013, 5.457, 15.594], [1.832, 1.832, 15.671], [6.72, 10.082, 16.076], [4.16, 5.102, 14.703], [2.085, 7.979, 14.321]]}, "structure_after_r2SCAN": {"cell_angstrom": [10.5, 10.5, 29.0], "elements": "O O O Si O O Si O O Si Si Si O O Si Si O Si O Si O Si Si Si O O Si O Si O O O Si Si O O Si O O Si O O Si O O O O O O O O O O Si O Si Si O O Si O O O O O O O O Si O O O O O O O Hf Hf Hf Hf Hf Hf O Hf O Hf O O O O Hf O Hf O O O Hf O O Hf O O O O O O Hf Hf O O O O Hf Hf O O O O O O O O O O Hf O O O O O Hf Hf Hf Hf O Hf O Hf O O O O O Hf Tl Lu O O Tl Tl O Lu O O Lu Lu Tl O O O", "tags": "1001000010000011101111011111001000101000010000101111001100011000011101012112222121111112122211222211221111112121212121112122212122112222121212211111111111111111", "positions_angstrom": [[4.205, 9.91, 12.042], [1.394, 6.51, 7.511], [8.62, 4.161, 5.253], [1.023, 8.98, 13.415], [8.257, 10.079, 8.793], [5.277, 7.773, 5.725], [3.845, 8.242, 6.293], [9.301, 0.424, 6.692], [4.996, 8.342, 10.186], [4.896, 7.31, 9.004], [1.675, 0.043, 8.879], [8.517, 4.153, 8.381], [9.757, 8.275, 7.425], [2.667, 0.768, 7.842], [8.098, 10.143, 10.382], [7.296, 2.345, 11.046], [8.141, 3.613, 11.651], [6.628, 7.547, 6.579], [4.177, 6.021, 9.764], [4.478, 2.58, 11.559], [4.141, 2.099, 10.038], [5.493, 9.101, 11.493], [4.367, 3.67, 6.296], [1.394, 6.079, 17.273], [10.303, 9.426, 14.331], [0.604, 8.037, 12.154], [9.94, 7.582, 11.132], [3.663, 0.219, 15.68], [2.022, 5.938, 6.128], [6.277, 7.185, 8.146], [6.556, 10.12, 10.82], [3.202, 4.806, 6.162], [3.911, 0.792, 6.831], [8.727, 9.536, 7.343], [6.588, 2.606, 9.579], [3.847, 7.892, 7.897], [2.869, 0.277, 11.861], [3.892, 2.138, 5.873], [4.679, 3.568, 7.885], [0.535, 7.675, 8.231], [0.061, 2.708, 6.422], [9.211, 6.242, 11.724], [7.195, 4.681, 5.924], [7.486, 8.92, 6.511], [1.434, 8.998, 8.475], [0.747, 5.16, 5.411], [7.06, 5.266, 14.724], [3.81, 9.864, 6.05], [0.032, 7.177, 9.687], [8.426, 1.155, 10.952], [6.268, 8.312, 12.637], [3.286, 1.797, 12.35], [7.202, 4.192, 7.462], [10.064, 4.243, 6.073], [8.959, 8.906, 11.008], [3.638, 5.576, 11.267], [5.148, 2.332, 8.814], [7.341, 6.294, 5.862], [0.371, 0.977, 8.678], [8.015, 5.215, 11.239], [2.202, 0.136, 10.398], [2.702, 7.331, 5.539], [9.688, 4.899, 7.524], [8.979, 2.593, 8.498], [5.714, 4.137, 5.446], [2.103, 5.365, 11.718], [4.393, 4.16, 11.625], [8.229, 5.083, 9.643], [9.943, 1.676, 7.546], [8.341, 7.611, 15.317], [5.21, 1.019, 7.827], [5.268, 7.825, 15.037], [10.37, 1.119, 23.563], [10.45, 0.557, 16.818], [10.438, 9.738, 19.789], [1.62, 3.512, 21.547], [3.373, 4.929, 22.029], [1.62, 2.266, 23.135], [8.626, 7.511, 23.138], [5.789, 6.497, 13.511], [6.872, 4.93, 22.028], [8.674, 3.763, 19.162], [0.426, 5.099, 14.313], [8.237, 8.699, 19.539], [5.972, 6.338, 17.188], [5.321, 0.753, 16.555], [10.542, 6.764, 16.672], [8.632, 8.76, 21.556], [5.093, 9.143, 17.41], [1.622, 6.04, 21.748], [10.373, 10.175, 22.041], [1.624, 8.761, 21.555], [1.597, 3.841, 19.311], [5.023, 1.023, 18.567], [10.376, 8.807, 23.518], [3.372, 8.809, 23.511], [8.622, 2.264, 23.133], [3.37, 3.562, 23.504], [1.728, 10.358, 12.911], [6.768, 8.175, 16.361], [10.371, 3.56, 23.509], [5.121, 0.791, 21.744], [1.446, 6.599, 18.825], [6.75, 4.858, 19.907], [8.438, 8.826, 17.632], [6.586, 7.625, 19.418], [5.074, 9.385, 19.377], [5.247, 5.991, 19.038], [5.124, 6.044, 21.74], [5.058, 4.119, 17.985], [6.869, 3.56, 23.499], [2.255, 2.055, 18.75], [3.37, 10.177, 22.037], [5.684, 4.544, 16.0], [3.377, 6.366, 23.557], [3.245, 9.99, 19.959], [8.624, 0.787, 21.749], [10.313, 4.78, 19.949], [1.362, 4.466, 17.422], [10.165, 2.361, 19.059], [3.371, 1.121, 23.56], [1.694, 9.186, 17.668], [1.619, 0.789, 21.75], [5.119, 3.517, 21.545], [6.871, 10.178, 22.037], [6.964, 10.111, 19.922], [6.873, 6.367, 23.556], [7.226, 2.386, 19.216], [8.627, 3.512, 21.547], [8.624, 6.04, 21.745], [0.737, 0.774, 18.568], [5.393, 2.821, 19.444], [5.12, 2.267, 23.129], [5.125, 7.513, 23.135], [10.372, 6.365, 23.561], [10.373, 4.927, 22.033], [3.454, 4.705, 19.895], [1.623, 7.512, 23.139], [5.834, 2.547, 15.896], [6.874, 8.809, 23.509], [3.906, 7.591, 19.268], [5.123, 8.766, 21.553], [6.869, 1.12, 23.557], [1.989, 8.359, 19.468], [7.902, 10.188, 13.619], [2.348, 5.962, 14.019], [8.565, 4.356, 17.263], [5.984, 2.116, 12.014], [0.521, 3.583, 12.274], [8.751, 2.141, 15.806], [4.082, 6.628, 12.444], [10.148, 8.883, 16.355], [6.659, 5.771, 11.812], [2.639, 6.539, 16.346], [3.421, 8.577, 16.033], [9.178, 5.582, 15.483], [1.931, 1.842, 15.215], [6.859, 10.206, 15.874], [4.387, 5.131, 14.641], [2.103, 8.132, 14.283]]}, "run_times": ["melt and quench of 2 cells with the learned potential PET-MAD, 64 runs (160 atoms): 1,968 to 5,215 s each on 4 vCPUs (AMD EPYC, Intel Xeon).", "r²SCAN relaxation, 125 runs (160 atoms): 128 to 1,288 s each on 16 vCPUs (AMD EPYC, Intel Xeon).", "HSE06 single point, 4 runs (160 atoms): 514 to 918 s each on 16 vCPUs (AMD EPYC, Intel Xeon)."]}